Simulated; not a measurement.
{"material": "amorphous As₃₃Sb₃₂Te₃₅", "nominal_atomic_percent": {"As": 33.0, "Sb": 32.0, "Te": 35.0}, "how_its_cells_were_made": "A learned potential (a NEP) cooled 6 melts of about 100 atoms (starting temperature 1200 K) at 0.7 to 2.1 K/ps, under 0.3 GPa, and another, PET-MAD, annealed them. VASP, in r²SCAN+rVV10 without spin, then relaxed each glass's atoms and volume at 0 K. The melts were cooled under a load, which was chosen to bring six trial glasses near their measured densities. So fast a quench leaves more disorder than a real glass has, and the composition may really crystallise or unmix.", "cell": "Number 3 of 6. One cell's values scatter about the glass's.", "atoms_in_the_cell": {"As": 32, "Sb": 32, "Te": 35}, "structure": {"method": "A learned potential's quench, last relaxed in r²SCAN+rVV10 by our DFT code.", "cubic_cell_side_angstrom": 14.517, "positions_angstrom": {"As": [[5.38, 2.87, 10.54], [2.72, 7.15, 6.3], [9.55, 10.19, 7.66], [1.11, 3.24, 10.35], [2.51, 11.59, 0.84], [11.5, 11.7, 2.35], [6.12, 8.82, 7.23], [10.17, 10.23, 11.21], [8.2, 1.09, 5.68], [12.19, 3.82, 11.94], [0.1, 6.98, 2.48], [1.27, 13.66, 0.13], [6.78, 2.75, 6.96], [14.32, 14.07, 2.09], [1.61, 7.73, 9.63], [8.82, 13.2, 9.03], [6.19, 1.26, 8.85], [10.8, 12.25, 7.96], [7.69, 9.99, 1.43], [4.48, 9.79, 8.74], [1.88, 5.68, 8.15], [5.14, 6.76, 6.36], [10.81, 10.66, 13.52], [4.99, 1.18, 12.33], [11.68, 4.94, 4.44], [5.55, 0.32, 3.96], [2.37, 11.94, 3.29], [2.3, 9.18, 7.7], [3.08, 2.21, 1.18], [12.24, 13.53, 0.85], [5.64, 12.64, 2.84], [3.04, 2.39, 13.25]], "Sb": [[6.51, 8.18, 3.19], [13.35, 2.55, 9.15], [9.61, 8.55, 0.22], [5.94, 10.33, 13.82], [7.77, 3.94, 11.63], [9.98, 3.29, 0.51], [12.11, 11.76, 10.22], [9.58, 13.07, 13.71], [0.95, 1.01, 11.85], [5.72, 1.73, 1.66], [11.21, 13.25, 4.55], [14.18, 11.52, 3.18], [4.99, 5.53, 8.7], [14.16, 5.51, 6.59], [11.24, 7.87, 10.39], [3.52, 1.18, 8.37], [7.3, 13.31, 6.84], [8.28, 12.47, 2.3], [5.66, 10.29, 5.0], [3.49, 4.94, 12.34], [3.46, 4.88, 1.69], [14.3, 5.49, 11.57], [0.6, 10.13, 11.25], [9.01, 4.75, 4.38], [7.81, 10.78, 10.03], [4.26, 7.79, 10.57], [2.9, 9.5, 4.3], [13.77, 12.16, 13.58], [12.21, 5.83, 1.95], [12.11, 2.28, 4.11], [2.88, 0.37, 4.28], [9.07, 4.01, 7.78]], "Te": [[11.19, 8.57, 2.54], [1.4, 6.0, 13.9], [12.32, 5.2, 8.84], [8.24, 5.35, 1.73], [7.09, 12.54, 12.2], [8.18, 1.72, 13.53], [3.43, 14.04, 10.84], [1.51, 11.92, 9.2], [11.19, 8.49, 6.54], [7.72, 6.12, 9.33], [10.66, 1.48, 6.69], [8.47, 7.35, 5.27], [1.14, 4.95, 3.81], [9.43, 2.35, 10.01], [13.2, 8.9, 8.47], [0.0, 2.67, 6.53], [7.03, 8.33, 12.26], [14.1, 8.61, 4.44], [3.16, 13.41, 6.67], [13.55, 12.46, 5.84], [0.28, 10.02, 0.62], [5.01, 13.56, 0.45], [8.84, 11.52, 5.11], [12.82, 2.11, 13.87], [5.4, 4.03, 3.72], [3.61, 8.31, 1.87], [14.12, 3.27, 1.63], [9.8, 1.37, 2.61], [5.53, 5.32, 14.18], [14.19, 14.08, 9.31], [12.91, 8.02, 12.64], [11.24, 14.06, 11.65], [3.09, 9.97, 12.44], [10.33, 5.46, 12.8], [3.37, 3.02, 5.48]]}}, "density": {"method": "The volume that VASP's r²SCAN+rVV10 gave after the learned potential's quench.", "known_error": "It was about 4% under the measured density in 32 chalcogenide glasses and films.", "g_per_cm3": 5.84}, "thermal_conductivity": {"method": "Calculated by the harmonic theory of Allen and Feldman, in r²SCAN+rVV10 without spin, by our plane-wave PAW DFT code. That relaxed the cell's atoms again at its volume, to 0.003 eV/Å, and found its force constants by perturbation theory, at 300 eV and Γ. They were interpolated to 4×4×4 wavevectors. The long-ranged forces of the Born charges are left out in this cell, where the filled and empty levels at that k-point, which may be a defect's, lie within 0.5 eV, and the levels there are smeared by 0.05 eV. A mode's diffusivity sums its couplings to the others by the heat flux, and we gave that sum's delta function a Gaussian's standard deviation of 0.32 meV, which is four spacings of the lower half of the modes. The modes have Bose–Einstein statistics, and the structure is frozen at every temperature. Anharmonicity, the long free paths of sound waves, any electrons' heat and a film's interfaces are left out.", "known_error": "It usually reads low, and it failed its check on changes. For about 35 chalcogenide glasses and films at room temperature, it gave a median of about 0.75 of the measured value, and 0.6 to 1.15 for eight in ten. Most bulk selenides read about 0.7, as did Ge₂Sb₂Te₅, the best-measured film, while one laboratory's films and two Te-rich glasses mostly read high. It followed the changes among bulk Ge–Ga–Se glasses, but among like tellurides it did worse than assuming none. Other temperatures are unchecked, and many such glasses soften or crystallise below 600 K.", "at_300_k_w_per_m_k": 0.163, "along_x_y_and_z_at_300_k_w_per_m_k": [0.161, 0.144, 0.185], "by_temperature_w_per_m_k": {"100 K": 0.152, "150 K": 0.159, "200 K": 0.161, "250 K": 0.162, "300 K": 0.163, "400 K": 0.164, "500 K": 0.164, "600 K": 0.164}}, "notes_on_the_results": {"remarks": ["1 of the 6 melts showed Bragg peaks at first, and ended amorphous only when cooled again, faster."]}, "run_times": ["r²SCAN+rVV10 relaxation, perturbation theory and Allen–Feldman sums in our DFT code (99 atoms): 973 s on 16 vCPUs (AMD EPYC)."]}